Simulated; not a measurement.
{"formula": "Zr6PdAl2", "space_group": "P-62m", "property": "Bader charges", "method": {"name": "r²SCAN, with Bader's analysis of the density", "program": "our DFT code", "known_error": "In our tests on over 100 crystals, our DFT code's and VASP's mean charges of an element differed by 0.01 e in the median, and by about 0.3 e at most, in perchlorates, where our DFT code's match a calculation with all the electrons."}, "notes": ["Sites are numbered by element in the order of the structure's list, and are given only where an element's atoms differ by 0.05 e or more.", "A Bader charge is not an oxidation state: in a salt it's usually smaller, and in an alloy it also counts how the atoms share the space.", "Our own script averages the atoms' charges, and gives any maximum of the density on a bond between two like atoms of a non-metal or metalloid to those atoms.", "Electrons between the atoms, as in an electride, count as an atom's unless the density has a maximum there."], "structure": {"cell": {"a": 8.021, "c": 3.378}, "sites": [["Zr", "3f", 0.4024, 0, 0], ["Zr", "3g", 0.7337, 0, 0.5], ["Pd", "1a", 0, 0, 0], ["Al", "2d", "1/3", "2/3", 0.5]], "relaxed_in": "r²SCAN", "starting_structure": "a calculated one from the Alexandria database"}, "values": {"mean_charges_e": {"Zr": 0.83, "Pd": -2.11, "Al": -1.43}, "charges_of_unlike_sites_e": {"Zr1": 0.79, "Zr2": 0.86}, "mean_basin_volumes_Å3": {"Zr": 18.9, "Pd": 25.4, "Al": 24.6}}, "ground_state": {"method": "r²SCAN", "program": "our DFT code", "energy_above_hull_meV_per_atom": 22, "magnetic_order": "none"}, "run_times": {"this_property": ["Our DFT code, r²SCAN single point with Bader charges (9 atoms, 540 k-points): 35 s on 4 vCPUs (AMD EPYC)."]}}